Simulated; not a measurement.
{"formula": "ScB9N", "space_group": "R-3m", "property": "band gap", "method": {"name": "HSE06, without phonons or spin–orbit coupling", "program": "dft", "known_error": "In our tests HSE06 closed several narrow gaps, of up to 0.3 eV, and an optical one of 0.75 eV. A zero can also be false where the real crystal has a lower symmetry."}, "notes": ["The calculation keeps the crystal's symmetry, so it could miss a gap that needs orbitals or charges to order, or atoms to pair."], "values": {"band_gap_eV": 0.0}, "structure": {"cell": {"a": 5.455, "c": 20.23}, "sites": [["Sc", "6c", 0, 0, 0.1967], ["B", "18h", 0.1081, 0.8919, 0.0678], ["B", "18h", 0.1086, 0.8914, 0.5351], ["B", "18h", 0.1565, 0.8435, 0.6816], ["N", "6c", 0, 0, 0.3043]], "relaxed_in": "r²SCAN", "starting_structure": "a guess, made by putting other elements into another crystal's structure, and relaxing or resizing it with learned potentials"}, "ground_state": {"method": "r²SCAN", "program": "dft", "energy_above_hull_meV_per_atom": 0, "band_gap_eV": 0.0, "magnetic_order": "none"}, "run_times": {"this_property": ["HSE06 single point with band energies (22 atoms, 108 k-points, bands at 4 k-points): 91 s on 16 vCPUs (AMD EPYC)."]}}